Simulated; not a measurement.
{"formula": "La2Ir5P3", "space_group": "Ibam", "property": "electric field gradients and quadrupole couplings", "method": {"name": "r²SCAN", "program": "dft", "known_error": "These runs use's own PAW data, which differ from the ground state's."}, "notes": ["The gradients are for atoms at rest. Vzz is the tensor's principal value of largest size. A coupling is the size of eQVzz/h, for the isotope's tabulated quadrupole moment Q (Stone, IAEA, INDC(NDS)-0833, 2021). A site's number counts its element's sites in the structure's order.", "Spin–orbit coupling is left out, which can move the gradients at and beside Ir. In our tests it moved some heavy elements' by next to nothing, and Bi's in Bi₂Se₃ by over half."], "caution": "Some of these results are doubtful; see the notes after them.", "values": {"sites": {"La": {"Vzz_1e21_V_per_m2": 8.42, "asymmetry": 0.41, "isotope": "139La", "quadrupole_coupling_size_MHz": 42.0, "highest_NQR_line_MHz": 8.83}, "Ir1": {"Vzz_1e21_V_per_m2": -12.4, "asymmetry": 0.83, "Vzz_axis": "along b", "isotope": "191Ir", "quadrupole_coupling_size_MHz": 244, "highest_NQR_line_MHz": 135}, "Ir2": {"Vzz_1e21_V_per_m2": 19.6, "asymmetry": 0.2, "Vzz_axis": "at 60° to its shortest bond (to P)", "isotope": "191Ir", "quadrupole_coupling_size_MHz": 386, "highest_NQR_line_MHz": 194}, "Ir3": {"Vzz_1e21_V_per_m2": -7.79, "asymmetry": 0.22, "Vzz_axis": "at 40° to its shortest bond (to P)", "isotope": "191Ir", "quadrupole_coupling_size_MHz": 154, "highest_NQR_line_MHz": 77.4}, "P1": {"Vzz_1e21_V_per_m2": 3.49, "asymmetry": 0.35}, "P2": {"Vzz_1e21_V_per_m2": -2.12, "asymmetry": 0.33}}}, "structure": {"cell": {"a": 9.498, "b": 12.696, "c": 5.783}, "sites": [["La", "8j", 0.2337, 0.3705, 0], ["Ir", "4a", 0, 0, 0.25], ["Ir", "8g", 0, 0.2165, 0.25], ["Ir", "8j", 0.114, 0.6204, 0], ["P", "4b", 0.5, 0, 0.25], ["P", "8j", 0.1398, 0.1127, 0]], "relaxed_in": "r²SCAN", "starting_structure": "a guess, made by putting other elements into another crystal's structure, and relaxing or resizing it with learned potentials"}, "ground_state": {"method": "r²SCAN", "program": "dft", "energy_above_hull_meV_per_atom": 20, "magnetic_order": "none"}, "notes_on_the_results": {"notes": ["By Löwdin's projections in the DFT code, Ir1's d orbitals hold 8.06 electrons, and dxy + dx²−y² − (dxz + dyz)/2 − dz² is +0.08, with z along the axis of Vzz; Ir2's d orbitals hold 8.02 electrons, and dxy + dx²−y² − (dxz + dyz)/2 − dz² is −0.19, with z along the axis of Vzz; Ir3's d orbitals hold 8.01 electrons, and dxy + dx²−y² − (dxz + dyz)/2 − dz² is −0.03, with z along the axis of Vzz. These counts move charge from anions to cations, so they compare only between sites with like neighbours, and to about 0.03 electron. A positive imbalance makes Vzz more positive, but uneven p orbitals, which aren't counted, often outweigh it.", "The gradient at Ir1, Ir2 and Ir3 is less sure than the known error says.", "At La, P1 and P2, a coarser mesh of k-points may change the gradient by up to a quarter, or by 0.04 × 10²¹ V/m² where it is small.", "Where the asymmetry is near 1, Vzz's sign and axis say little."]}, "run_times": {"this_property": ["r²SCAN single point with electric field gradients (20 atoms, 576 k-points): 4.8 min on 4 vCPUs (Intel Xeon).", "r²SCAN single point with electric field gradients on a coarser k-mesh as a check (20 atoms, 288 k-points): 27 s on 4 vCPUs (AMD EPYC).", "r²SCAN single point (20 atoms, 288 k-points): 25 s on 16 vCPUs (AMD EPYC).", "Together these used 28 vCPU-minutes."]}}